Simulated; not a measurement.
{"subject": "Diffusion of one Rh adatom on Mo(100)", "series": ["Adatoms on Mo(100), in which the adatom changes", "Rh adatoms on metals' bcc (100) faces, in which the substrate's metal changes"], "substrate": "The cell has Mo₉₆ and one adatom, in 12.52 × 12.52 Å at 90°, and is 23.3 Å high. It was cut from the bcc crystal (a = 3.130 Å in PBEsol), and its lowest 32 atoms are held. The clean slab was relaxed in each semilocal method, also from one random shake, which found nothing lower by over 0.02 eV. No other reconstruction was tried, whatever the real face does.", "method": {"PBEsol": "Plane-wave PAW in the DFT code, with a cutoff of 420 eV (the middle of a smooth one), 3 × 3 k-points centred on Γ, Gaussian smearing of 0.15 eV extrapolated to zero, and a dipole correction. Sites and saddles were run without spin, unless a test of each found a lower magnetic state. Each site and saddle is converged to 0.03 eV/Å on DFT's own forces, and each saddle's DFT curvature along its path is negative or nearly zero, unless a doubt says otherwise. Forces had an SCF tolerance of 1e-6 eV an atom, which is looser than the default. Each energy had the default, and the program's search for lower electronic states. In a magnetic slab that search keeps the order of the slab's moments.", "r²SCAN+rVV10": "Converged in the same way at its own lattice constant (+0.4%), with a cutoff of 450 eV. Its points began at PBEsol's, and it had no search of its own for other sites or paths. It also repeated the top of a rival route, which isn't printed. That is the higher in PBEsol, but the lower here, and so gives this method's barrier.", "RPBE": "Converged in the same way at its own lattice constant (+1.4%), with a cutoff of 420 eV. Its points began at PBEsol's, and it had no search of its own for other sites or paths. It also repeated the top of a rival route, which isn't printed. That is the higher in PBEsol, but the lower here, and so gives this method's barrier.", "search": "The learned potential PET-MAD-S v1.6.0, corrected to this case's 118 PBEsol points, proposed the structures. From 9 unlike places it found 1 site and traced 4 paths between sites, and 3 exchanges with one surface atom, of which DFT followed the lowest if it came within about 0.6 eV of the hops. Every energy here is DFT's, but which sites a saddle joins, and the stability of each point in other directions, rest on that corrected potential.", "left_out": "The energies have no zero-point or thermal part, and no spin–orbit coupling. The cell is neutral, and the surface has no defects but those named."}, "known_errors": ["Against 87 measured barriers on flat faces, mostly of metals, r²SCAN+rVV10's median error is 26% (0.08 eV), more often too high than too low, which misses our mark of 20%. Between cases that share an adatom or a substrate and differ by over 0.1 eV, it has the right order in 169 of 186 pairs, with a mean error of 47% of the mean difference. The measurements have errors too, and those of different laboratories sometimes differ severalfold. On the 67 that all three have, the median errors are 25% in r²SCAN+rVV10, 26% in PBEsol and 19% in RPBE.", "Against 26 measured adsorption energies of metal atoms, nearly all on metals, r²SCAN+rVV10's median error is 26% (0.53 eV; always guessing the measured median gives 15%), and it binds too strongly in 21. That misses our mark of 10%.", "A harder search from other starts, begun on another potential, was made for 24 random cases of this sort. It changed none of 31 barriers by over 0.03 eV, and 2 more had a value in only one of the searches. Rearranged structures are only met by chance, and it met one over 0.1 eV below the usual search's lowest in 1 of those cases. In one its lowest site was 1.6 eV (20%) higher.", "In 15 random cases on flat metals, two more layers with a finer k-mesh and more vacuum changed barriers by a mean of 0.01 eV (2% of their mean size) and at most 0.03 eV, and adsorption energies by a mean of 0.04 eV (1% or less of their mean size) and at most 0.14 eV. In 1 case the larger cell gave no barrier. In one more the two cells' lowest sites were unlike structures, 2.8 eV apart.", "In 11 random cases on flat metals, a wider cell changed barriers by a mean of 0.01 eV (3% of their mean size) and at most 0.07 eV, and adsorption energies by a mean of 0.04 eV (1% of their mean size) and at most 0.11 eV. In one more the two cells' lowest sites were unlike structures, 1.1 eV apart."], "meanings": "An adsorption energy is from the clean slab and the free atom, and is negative where the atom binds. A barrier for hopping is the highest saddle on the lowest route that was found from the adatom's lowest site to a copy of it, less that site's energy. A structure counts as rearranged, and not as a site, if an atom of the slab has left its place, or if the adatom lies over 2 Å below where it would touch the slab from above (by covalent radii). In an exchange the adatom takes a surface atom's place, and that atom becomes the adatom. Its barrier also counts from the lowest site.", "doubts": ["Some of these results are doubtful; see the notes after them."], "energies_eV": {"barrier for hopping, in the easiest direction": {"PBEsol": 1.006, "r²SCAN+rVV10": 0.959, "RPBE": 0.758}, "barrier for exchange with a surface atom": {"PBEsol": 0.963, "r²SCAN+rVV10": 1.117, "RPBE": 0.973}, "adsorption energy": {"PBEsol": -7.057, "r²SCAN+rVV10": -6.125, "RPBE": -5.511}}, "agreement_between_methods": ["The barrier for hopping spans 0.248 eV among these 3 methods, or 27% of their mean size.", "The adsorption energy spans 1.546 eV among these 3 methods, or 25% of their mean size.", "Of the easiest hop and exchange, the easiest hop is lower in r²SCAN+rVV10 and RPBE, while exchange is lower in PBEsol.", "They agree on the sign of each energy that more than one of them gives."], "rates_per_second": {"about": "At 25, 100, 250 and 400 °C, for crossing one copy of that saddle from the site that its barrier counts from, by transition-state theory with no tunnelling or recrossing. Every method takes PBEsol's prefactors, which treat the adatom alone, on a held slab, as a quantum harmonic oscillator. The prefactors haven't been checked against measurements, and an error of 0.1 eV in a barrier changes a rate 49-fold at 25 °C and 5.6-fold at 400 °C.", "hopping, in the easiest direction": {"prefactor": "2.0e12, 2.0e12, 2.0e12, 2.0e12 (from vibrations of 3.0, 3.1 and 4.7 THz at the site, and 4.1 and 5.4 THz across the saddle)", "PBEsol": "2.0e-5, 5.2e-2, 4.1e2, 5.9e4", "r²SCAN+rVV10": "1.2e-4, 2.2e-1, 1.2e3, 1.3e5", "RPBE": "3.1e-1, 1.2e2, 1.0e5, 4.2e6", "fastest_over_slowest": "1.6e4, 2.2e3, 2.4e2, 72"}, "exchange with a surface atom": {"prefactor": "2.0e12, 2.0e12, 2.0e12, 2.0e12 (assumed to be that for hopping in the easiest direction, so these rates may be tenfold off or more)", "PBEsol": "1.1e-4, 2.0e-1, 1.1e3, 1.2e5", "r²SCAN+rVV10": "2.6e-7, 1.6e-3, 3.5e1, 8.7e3", "RPBE": "7.2e-5, 1.4e-1, 8.5e2, 1.0e5", "fastest_over_slowest": "4.0e2, 1.2e2, 30, 14"}}, "routes_in_PBEsol": {"barrier for hopping, in the easiest direction": "Routes of this height span the whole plane. On the corrected potential one of them has 2 moves, of 3.3 and 3.3 Å, and advances by (3.1, -3.1) Å.", "barrier for exchange with a surface atom": "On the corrected potential the Mo atom that is pushed out ends 4.7 Å from where the adatom was."}, "sites_and_saddles_in_PBEsol": {"lowest site": {"place": "a fourfold hollow", "nearest_neighbours_A": "1 Mo at 2.56, 2 Mo at 2.58, 1 Mo at 2.62, 1 Mo at 2.63", "height_over_the_clean_slab's_outermost_atom_A": 1.17, "most_displaced_atom_of_the_slab": "Mo, by 0.21 Å", "adatom's_Bader_charge_e": -0.84, "adatom's_Hirshfeld_moment_muB": 0.0, "change_in_the_work_function_eV": 0.09, "atoms_around_the_adatom_A": "Rh 0.00 0.00 0.00; Mo 1.63 1.63 -1.10; Mo 1.52 -1.74 -1.15; Mo -1.74 1.52 -1.15; Mo -0.11 -0.11 -2.62; Mo -1.68 -1.68 -1.15; Mo 3.01 -0.12 -2.60; Mo -0.12 3.01 -2.59; Mo -0.10 -3.21 -2.55; Mo -3.21 -0.10 -2.55"}, "saddle of the hop": {"energy_over_the_lowest_site_eV": 1.006, "nearest_neighbours_A": "1 Mo at 2.39, 1 Mo at 2.46, 1 Mo at 2.60, 1 Mo at 2.74", "height_over_the_clean_slab's_outermost_atom_A": 0.72, "most_displaced_atom_of_the_slab": "Mo, by 1.38 Å, with its neighbours 1 Mo at 2.38, 1 Rh at 2.39, 1 Mo at 2.52, 1 Mo at 2.54 Å", "adatom's_Bader_charge_e": -0.75, "adatom's_Hirshfeld_moment_muB": 0.0, "change_in_the_work_function_eV": 0.09, "adatom's_rough_share_of_the_motion_along_the_path": 0.7, "atoms_around_the_adatom_A": "Rh 0.00 0.00 0.00; Mo -0.17 -2.37 -0.22; Mo -0.22 2.36 -0.66; Mo 1.36 0.35 -2.19; Mo -1.72 0.35 -2.10; Mo 2.60 -1.17 -0.69; Mo -3.03 -1.19 -0.71; Mo 2.88 1.75 -0.74; Mo -3.24 1.80 -0.74; Mo 1.37 -2.83 -2.17; Mo -0.19 -1.24 -3.73; Mo -1.76 -2.83 -2.15; Mo -0.19 1.92 -3.73"}, "saddle of the exchange": {"energy_over_the_lowest_site_eV": 0.963, "nearest_neighbours_A": "1 Mo at 2.45, 1 Mo at 2.54, 2 Mo at 2.59", "height_over_the_clean_slab's_outermost_atom_A": 0.82, "most_displaced_atom_of_the_slab": "Mo, by 1.54 Å, with its neighbours 1 Mo at 2.36, 1 Rh at 2.45, 2 Mo at 2.58 Å", "adatom's_Bader_charge_e": -0.71, "adatom's_Hirshfeld_moment_muB": 0.0, "change_in_the_work_function_eV": 0.09, "adatom's_rough_share_of_the_motion_along_the_path": 0.47, "atoms_around_the_adatom_A": "Rh 0.00 0.00 0.00; Mo -1.72 -1.72 -0.26; Mo 0.76 0.75 -2.30; Mo -0.84 2.30 -0.82; Mo 2.31 -0.84 -0.82; Mo -2.37 0.67 -2.17; Mo 0.67 -2.37 -2.17; Mo 2.28 2.27 -0.84; Mo -0.85 -0.85 -3.82; Mo -0.71 -4.04 -0.75; Mo -4.04 -0.71 -0.75"}, "end of the exchange": {"nearest_neighbours_A": "3 Mo at 2.65, 1 Mo at 2.67, 1 Mo at 2.71, 1 Mo at 2.96, 2 Mo at 3.02, 2 Mo at 3.03", "height_over_the_clean_slab's_outermost_atom_A": -0.02, "most_displaced_atom_of_the_slab": "Mo, by 2.89 Å, with its neighbours 1 Mo at 2.44, 2 Mo at 2.46, 1 Rh at 2.71, 1 Mo at 2.88 Å", "place": "in the place of the atom that it pushed out", "adatom's_Bader_charge_e": -0.76, "adatom's_Hirshfeld_moment_muB": 0.0, "change_in_the_work_function_eV": -0.23, "atoms_around_the_adatom_A": "Rh 0.00 0.00 0.00; Mo -1.57 1.61 -1.39; Mo 1.62 -1.57 -1.39; Mo -1.56 -1.56 -1.47; Mo 1.61 1.61 -1.38; Mo -1.64 -1.64 1.40; Mo 0.02 0.02 -2.96; Mo -3.02 -0.11 0.05; Mo -0.11 -3.02 0.05; Mo 3.03 0.00 -0.01; Mo 0.00 3.03 -0.01"}}, "clean_surface": {"work_function_eV": {"PBEsol": 4.1, "r²SCAN+rVV10": 4.1, "RPBE": 3.81}, "top_layer's_d_band_centre_from_the_Fermi_level_eV": {"PBEsol": {"Mo": -0.02}}, "largest_Hirshfeld_moment_of_an_atom_muB": {"PBEsol": 0.0, "r²SCAN+rVV10": 0.69, "RPBE": 0.0}}, "free_atom": {"moment_muB": {"PBEsol": 3.0, "r²SCAN+rVV10": 3.0, "RPBE": 3.0}}, "notes_on_the_results": {"doubts": ["The search in PBEsol ended with a site or path that DFT hadn't converged and that might change a barrier.", "At the saddle of the exchange an atom far from the adatom has moved by 0.4 Å, so its energy probably depends on the cell's size.", "The clean slab is magnetic in r²SCAN+rVV10 (up to 0.69 μB on an atom), but not in PBEsol and RPBE. That magnetism may be an error of the functional, which its values then carry."]}, "run_times": ["r²SCAN+rVV10 relaxation of a bulk metal in the DFT code (1 atoms): 9 s on 8 vCPUs (AMD EPYC).", "r²SCAN+rVV10 relaxation of a clean slab (96 atoms): 3,451 s on 16 vCPUs (AMD EPYC).", "PBEsol relaxation of a bulk metal in the DFT code (1 atoms): 7 s on 8 vCPUs (AMD EPYC).", "PBEsol relaxation of a clean slab, 2 runs (96 atoms): 278 to 531 s each on 16 vCPUs (AMD EPYC).", "search for sites and paths on the learned potential PET-MAD-S v1.6.0 (97 atoms): 431 s on 8 vCPUs (AMD EPYC).", "PBEsol single points that steer the search in the DFT code, 10 runs (97 atoms): 86 to 424 s each on 16 vCPUs (AMD EPYC, Intel Xeon, Intel Xeon 6975P-C).", "search for sites and paths on the learned potential PET-MAD-S v1.6.0, corrected to the DFT points so far, 9 runs (97 atoms): 242 to 1,159 s each on 8 vCPUs (AMD EPYC, Intel Xeon).", "search for sites and paths on the learned potential PET-MAD-S v1.6.0, corrected to the DFT points so far, 2 runs (97 atoms): 589 to 845 s each on 16 vCPUs (AMD EPYC).", "PBEsol points that settle a minimum, and its search for lower states, in the DFT code, 5 runs (97 atoms): 627 to 1,346 s each on 16 vCPUs (AMD EPYC, Intel Xeon, Intel Xeon 6975P-C).", "PBEsol points that settle a saddle, and its search for lower states, in the DFT code, 9 runs (97 atoms): 667 to 1,823 s each on 16 vCPUs (AMD EPYC, Intel Xeon, Intel Xeon 6975P-C).", "PBEsol single point of a clean slab, with the search for lower states, in the DFT code (96 atoms): 424 s on 16 vCPUs (AMD EPYC).", "PBEsol states of a free atom in the DFT code (1 atoms): 15 s on 8 vCPUs (AMD EPYC).", "PBEsol single points for the adatom's vibrations in the DFT code, 3 runs (97 atoms): 353 to 878 s each on 16 vCPUs (AMD EPYC, AMD EPYC 9755, Intel Xeon).", "r²SCAN+rVV10 single point of a clean slab, with the search for lower states, in the DFT code (96 atoms): 1,305 s on 16 vCPUs (AMD EPYC).", "r²SCAN+rVV10 states of a free atom in the DFT code (1 atoms): 35 s on 8 vCPUs (AMD EPYC).", "r²SCAN+rVV10 points that settle a minimum, and its search for lower states, in the DFT code (97 atoms): 1,759 s on 32 vCPUs (AMD EPYC 9755).", "r²SCAN+rVV10 points that settle a saddle, and its search for lower states, in the DFT code, 3 runs (97 atoms): 3,057 to 8,516 s each on 32 vCPUs (AMD EPYC 9755, Intel Xeon).", "RPBE relaxation of a bulk metal in the DFT code (1 atoms): 7 s on 8 vCPUs (AMD EPYC).", "RPBE relaxation of a clean slab, 2 runs (96 atoms): 254 to 824 s each on 16 vCPUs (AMD EPYC).", "RPBE single point of a clean slab, with the search for lower states, in the DFT code (96 atoms): 613 s on 16 vCPUs (AMD EPYC).", "RPBE states of a free atom in the DFT code (1 atoms): 13 s on 8 vCPUs (AMD EPYC).", "RPBE points that settle a minimum, and its search for lower states, in the DFT code (97 atoms): 2,346 s on 16 vCPUs (Intel Xeon).", "RPBE points that settle a saddle, and its search for lower states, in the DFT code, 3 runs (97 atoms): 971 to 1,447 s each on 16 vCPUs (AMD EPYC, Intel Xeon, Intel Xeon 6975P-C).", "PBEsol single points that steer the search in the DFT code (97 atoms): 12 s on one H100.", "PBEsol points that settle a saddle, and its search for lower states, in the DFT code (97 atoms): 139 s on one H100.", "PBEsol single points for the adatom's vibrations in the DFT code, 2 runs (97 atoms): 34 s each on one H100.", "r²SCAN+rVV10 points that settle a saddle, and its search for lower states, in the DFT code, 2 runs (97 atoms): 362 to 398 s each on one H100.", "RPBE points that settle a saddle, and its search for lower states, in the DFT code, 2 runs (97 atoms): 105 to 109 s each on one H100."]}